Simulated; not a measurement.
{"formula": "In2O3", "space_group": "Ia-3", "property": "spin–orbit splittings at the band edges", "method": {"name": "r²SCAN with spin–orbit coupling", "program": "dft", "known_error": "In our tests on 11 semiconductors with no atom heavier than tellurium, r²SCAN's split-off energies were typically 5% under the measured ones (in Carrier and Wei, arXiv:cond-mat/0403409), while its gaps are usually too narrow, and its spin splittings have had only one test against measurement (Sakano et al., arXiv:1205.3005)."}, "notes": ["The bands, and so the gap, were made self-consistent with spin–orbit coupling, with no atom moved.", "The crystal has an inversion, which with time reversal keeps every level twofold, so no band's spins are split.", "The remaining notes are on the crystal's structure and ground state.", "The gap of an oxide of Zn, Cd, In or tetravalent Sn in r²SCAN is often half the real one."], "values": {"r²SCAN_gap_without_the_coupling_eV": 1.66, "r²SCAN_gap_with_the_coupling_eV": 1.65, "valence_top_at": "Γ", "conduction_bottom_at": "Γ", "valence_spin_splitting_meV": 0, "valence_spin_splitting_coefficient_α_eV_Å": 0, "conduction_spin_splitting_meV": 0, "conduction_spin_splitting_coefficient_α_eV_Å": 0}, "measured": ["The measured band gap is 2.7 ± 0.1 eV, a direct gap, at an unstated temperature, by photoemission, on a single crystal, taken here to be of the form with space group Ia-3 (quoted by Nikolaenko et al., arXiv:1407.6471, 2014).", "A measured gap includes the effects of vibrations and of spin–orbit coupling, which usually narrow it, and an optical one is lower again by the exciton's binding. Where the gap is indirect, a value that isn't said to be direct or indirect may be the lowest direct gap.", "Measured: band gap 2.6 eV (cubic, indirect, forbidden).", "Measured: band gap 2.8 eV (indirect)."], "structure": {"cell": {"a": 10.158}, "sites": [["In", "8a", 0, 0, 0], ["In", "24d", 0.2839, 0, 0.25], ["O", "48e", 0.0954, 0.1401, 0.6321]], "relaxed_in": "r²SCAN", "starting_structure": "a measured one from the Crystallography Open Database"}, "ground_state": {"method": "r²SCAN", "program": "dft", "energy_above_hull_meV_per_atom": 0, "magnetic_order": "none"}, "notes_on_the_results": {"notes": ["Without the coupling, neither edge is a threefold level that lies clear of the other bands, so no split-off energy is given."]}, "run_times": {"this_property": ["r²SCAN+SOC single point with band energies (40 atoms, 3×3×3 k-mesh, with a search for the band edges): 10 min on 16 vCPUs (AMD EPYC)."]}}